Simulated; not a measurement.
{"formula": "LaZn3As3", "space_group": "P6_3/m", "property": "band gap", "method": {"name": "HSE06, without phonons or spin–orbit coupling, but for the values that name the coupling", "program": "dft", "known_error": "In our tests on 27 semiconductors to which it gave under 1 eV, HSE06 missed the measured gap by 0.2 eV on average."}, "notes": ["HSE06's band edges were sought on its k-mesh, at points where the ground state's bands lie at or near their edges, and where its own levels pointed to a narrower gap. So a place that symmetry doesn't fix is usually taken from those bands, and is only rough.", "Coordinates of k are in the reciprocal axes of the conventional cell."], "values": {"band_gap_eV": 0.88, "gap_type": "indirect", "valence_top_at": "Γ", "conduction_bottom_at": "near k = (0.09, 0.44, 0)", "least_direct_gap_eV": 1.17, "least_direct_gap_at": "Γ", "band_gap_with_spin_orbit_eV": 0.84}, "structure": {"cell": {"a": 9.809, "c": 4.106}, "sites": [["La", "2c", "1/3", "2/3", 0.25], ["Zn", "6h", 0.3784, 0.047, 0.25], ["As", "6h", 0.4181, 0.3122, 0.25]], "relaxed_in": "r²SCAN+rVV10", "starting_structure": "a calculated one from the Alexandria database"}, "ground_state": {"method": "r²SCAN+rVV10", "program": "dft", "energy_above_hull_meV_per_atom": 64, "band_gap_eV": 0.66, "magnetic_order": "none"}, "notes_on_the_results": {"notes": ["The gap with spin–orbit coupling is HSE06's, less the 0.04 eV that the coupling takes from the gap in r²SCAN on this structure.", "The remaining notes are on the crystal's structure and ground state.", "The crystal lies 64 meV per atom above another structure of this formula, a measured one (COD 4326722) in space group Pnma."]}, "run_times": {"this_property": ["HSE06 single point with band energies (14 atoms, 63 k-points, bands at 2 k-points): 28 s on 16 vCPUs (AMD EPYC).", "r²SCAN single point, 2 runs (14 atoms): 12 s (54 k-points) and 17 s (144 k-points) on 4 vCPUs (Intel Xeon).", "r²SCAN single point with band energies (14 atoms, 128 k-points, bands at 70 k-points): 11 s on 16 vCPUs (AMD EPYC).", "r²SCAN single point with band energies, 2 runs (14 atoms, 128 k-points): 20 s (bands at 11 k-points) and 23 s (bands at 14 k-points) on 4 vCPUs (Intel Xeon).", "r²SCAN+SOC single point with band energies (14 atoms, 63 k-points, with a search for the band edges over many further k-points): 29 s on 16 vCPUs (Intel Xeon).", "Together these used 23 vCPU-minutes.", "Of these, the runs added for a study of the band edges with spin–orbit coupling (methods run: r²SCAN, r²SCAN+SOC) used 15 vCPU-minutes.", "A calculation may also rest on runs that weren't added for it."]}}